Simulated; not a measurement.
{"formula": "Pd2Au2Zn5", "space_group": "P-1", "property": "orbital make-up of the electronic states", "method": {"name": "r²SCAN, with Löwdin's projections of the states", "program": "our DFT code", "known_error": "In our tests on 61 crystals, our DFT code and VASP agreed within 0.05 eV on a centre and 1 point on a share nine times in ten, but another choice of orbitals often changes a share by 10 to 60% of itself, and typically moves a centre by 0.1 eV, or by 0.3 for an early metal's d and 0.7 for a metal's p."}, "notes": ["Our DFT code projects the states on free atoms' orbitals, made orthogonal by Löwdin's method, and our own script averages over energy, so counts and shares are approximate.", "A shell's centre is the mean energy of the middle 80% of its filled states, over all its element's atoms, and its marks are the means around their 10% and 90% points. Its count includes its share of the bonds, so a formally empty shell has one too.", "In our tests against measurement (in arXiv:1505.05245 and arXiv:2007.11150), r²SCAN put the d states of Zn and Cd 1.6 to 3.2 eV too high.", "Energies are from the Fermi level, and states are counted down to −12 eV, or −17 for Zn 3d. A shell may have gaps between its marks, so its centre is a mean and needn't be a level. Weight in a distant band can pull a mark far out, and the centre too.", "Densities of states are of both spins, and are converged to about 5%, except beside narrow peaks and in dips. Those at the Fermi level are averaged over about 0.1 eV, so beside a steep edge they take in its tail.", "These states are calculated without spin–orbit coupling, which would split Au 5d."], "caution": "Some of these results are doubtful; see the notes after them.", "values": {"filled_shells": {"Pd 4d": {"electrons_per_atom": 9.6, "centre_eV": -3.21, "lower_mark_eV": -5.5, "upper_mark_eV": -2.0}, "Au 5d": {"electrons_per_atom": 9.8, "centre_eV": -5.11, "lower_mark_eV": -7.1, "upper_mark_eV": -3.2}, "Zn 3d": {"electrons_per_atom": 10.0, "centre_eV": -7.72, "lower_mark_eV": -8.2, "upper_mark_eV": -6.9}}, "states_at_the_fermi_level_per_eV_per_atom": 0.26, "mean_states_per_eV_per_atom_in_ranges_from_the_fermi_level": {"−1.5 to 0 eV": 0.28, "−0.3 to 0 eV": 0.25, "0 to 0.3 eV": 0.26, "0 to 1.5 eV": 0.25}, "shares_at_the_fermi_level_percent": {"Pd 4d": 15, "Au 5d": 5, "Zn 3d": 1, "the rest": 79}, "states_at_the_fermi_level_per_eV_per_atom_of_its_element": {"Pd 4d": 0.17, "Au 5d": 0.062, "Zn 3d": 0.006}}, "structure": {"cell": {"a": 4.734, "b": 4.849, "c": 6.202, "alpha": 83.56, "beta": 73.96, "gamma": 78.75}, "sites": [["Pd", "2i", 0.164, 0.1864, 0.5739], ["Au", "2i", 0.2271, 0.4141, 0.1214], ["Zn", "1a", 0, 0, 0], ["Zn", "2i", 0.3178, 0.6542, 0.6601], ["Zn", "2i", 0.4094, 0.8715, 0.2306]], "relaxed_in": "r²SCAN", "starting_structure": "a calculated one from the Alexandria database"}, "ground_state": {"method": "r²SCAN", "program": "our DFT code", "energy_above_hull_meV_per_atom": 42, "magnetic_order": "none"}, "notes_on_the_results": {"notes": ["Within 1.5 eV of the Fermi level the density of states, per eV and atom and averaged over about 0.1 eV, is highest (0.36) at the lower end of that range. Within 1.5 eV of the Fermi level it is lowest (0.23) at +1.20 eV.", "The rest of the states lies in shells that aren't named, such as most elements' outer s, or in no orbital, as between the atoms. At the Fermi level it is so large that the named shells are a poor description. Most metals' empty p shells aren't projected on, so their neighbours' counts and shares take in part of that weight."]}, "run_times": {"this_property": ["Our DFT code, r²SCAN single point with density of states (9 atoms, 384 k-points, 2,310-point k-mesh for the density of states): 70 s on 16 vCPUs (AMD EPYC)."]}}